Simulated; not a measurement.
{"formula": "MgInBr3", "space_group": "Pnma", "property": "band gap", "method": {"name": "HSE06, without phonons or spin–orbit coupling, but for the values that name the coupling", "program": "dft", "known_error": "In our tests on 31 oxides and halides of Zn, Cd, Ga, In, Ge, Sn or Sb, HSE06's gap was nearly always narrower than the measured one, by 0.55 eV on average."}, "notes": ["HSE06's band edges were sought on its k-mesh, at points where the ground state's bands lie at or near their edges, and where its own levels pointed to a narrower gap. So a place that symmetry doesn't fix is usually taken from those bands, and is only rough.", "Coordinates of k are in the reciprocal axes of the conventional cell."], "structure": {"cell": {"a": 9.415, "b": 3.926, "c": 15.235}, "sites": [["Mg", "4c", 0.1612, 0.25, 0.0553], ["In", "4c", 0.4666, 0.25, 0.8248], ["Br", "4c", 0.0241, 0.25, 0.8982], ["Br", "4c", 0.1725, 0.25, 0.4977], ["Br", "4c", 0.2752, 0.25, 0.2108]], "relaxed_in": "r²SCAN+rVV10", "starting_structure": "a measured one from the Crystallography Open Database"}, "values": {"band_gap_eV": 2.45, "gap_type": "indirect", "valence_top_at": "near k = (0.11, 0, 0)", "conduction_bottom_at": "near k = (0, 0.49, 0)", "least_direct_gap_eV": 2.88, "least_direct_gap_at": "near k = (0, 0.49, 0)", "band_gap_with_spin_orbit_eV": 2.41}, "ground_state": {"method": "r²SCAN+rVV10", "program": "dft", "energy_above_hull_meV_per_atom": 4, "band_gap_eV": 2.06, "magnetic_order": "none"}, "notes_on_the_results": {"notes": ["The gap with spin–orbit coupling is HSE06's, less the 0.04 eV that the coupling takes from the gap in r²SCAN on this structure."]}, "run_times": {"this_property": ["HSE06 single point with band energies (20 atoms, 24 k-points, bands at 4 k-points): 23 s on 32 vCPUs (AMD EPYC).", "r²SCAN single point, 2 runs (20 atoms): 12 s (20 k-points) and 24 s (72 k-points) on 4 vCPUs (AMD EPYC).", "r²SCAN single point with band energies (20 atoms, 20 k-points, bands at 42 k-points): 13 s on 16 vCPUs (AMD EPYC).", "r²SCAN single point with band energies, 4 runs (20 atoms, 20 k-points): from 12 s (bands at 5 k-points) to 16 s (bands at 14 k-points) on 4 vCPUs (AMD EPYC), summing to 56 s.", "r²SCAN+SOC single point with band energies (20 atoms, 20 k-points, with a search for the band edges over many further k-points): 24 s on 16 vCPUs (AMD EPYC).", "Together these used 28 vCPU-minutes.", "Of these, the runs added for a study of the band edges with spin–orbit coupling (methods run: r²SCAN, r²SCAN+SOC) used 16 vCPU-minutes.", "A calculation may also rest on runs that weren't added for it."]}}